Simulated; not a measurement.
{"material": "amorphous Nb₀.₈Hf₀.₂O₂.₄ on 4H-SiC", "family": "amorphous insulators on GaN and silicon carbide", "design": {"channel": "4H-SiC", "host": "Nb", "guest": "Hf", "share": 0.2, "nitrogen": 0}, "what": "one periodic stack of amorphous Nb₀.₈Hf₀.₂O₂.₄ and 4H-SiC(0001), with two interfaces", "formula": "Hf5Nb20C120H24O72Si120", "method": "Quenched from the melt with the learned potential PET-MAD, and partly relaxed in r²SCAN with the channel's inner planes held. The barriers use this stack's line-up, HSE06 edges for the channel, and dielectric-dependent PBE0 edges for the vibrating glass. The channel is two mirrored halves, whose backs are capped with hydrogen and face each other across a gap.", "check_against_measurements": {"summary": "Barriers for holes were compared with 18 photoemission values from three groups, mostly of simple oxides on GaN. A change of insulator within one group's values was 0.63 eV off, against 1.03 eV for predicting no change, but among the metal oxides alone it was hardly better than predicting no change. Barriers for electrons failed the same check (1.6 eV off, no better than no change), and oxynitrides, the interface's own dipole and the other properties are unchecked.", "properties": {"barrier for holes": {"bar": "missed, with an error in a change of 0.63 eV, where 0.5 was allowed and predicting no change gives 1.03", "least_change_taken_as_resolved": "0.65 eV"}}, "failed": {"barrier for electrons": "an error in a change of 1.63 eV, against a bar of 0.50 and 1.60 for predicting no change"}}, "known_limit": "Against 12 measured cases on GaN and SiC, ten of this method's conduction edges were within about 0.8 eV, as often high as low. MgO's was about 3 eV too low, and that of an oxide of Al and Ti 1.5 eV too high. So a change in the barrier for electrons between insulators was no better than predicting none.", "caveats": ["By our own rule, a cell is partly crystallised if its cations' strongest Bragg peak is over half a perfect crystal's. Glassy ones have 0.15 to 0.4 of it, and some lie between.", "The hybrid's gaps of these glasses can miss those of real films by about 2 eV either way. Silica's is 9.9 eV against a measured 8.9 (Afanas'ev and Stesmans, 2000), and MgO's barriers on GaN are 2.3 eV for holes and 0.1 for electrons, against a measured 1.2 and 2.8 (Supardan and colleagues, 2019)."], "quench_ps": 13.8, "partly_crystallised": false, "strongest_bragg_peak_of_the_cations": 0.35, "barriers_ev": {"electrons": -0.316, "holes": 2.317}, "r2scan_gap_at_one_k_point_ev": 1.907, "largest_force_left_ev_angstrom": 0.098, "structure_from_learned_potential": {"lattice_angstrom": [[9.228, 5.328, 0.0], [-9.228, 5.328, 0.0], [0.0, 0.0, 47.012]], "sites_fractional": [["Si", 0.999, 0.4993, 0.5814], ["Si", 0.1683, 0.8313, 0.5831], ["Si", 0.0018, 0.9995, 0.5845], ["Si", 0.1596, 0.3326, 0.5847], ["Si", 0.3336, 0.669, 0.5828], ["Si", 0.3307, 0.1643, 0.5839], ["Si", 0.4954, 0.4963, 0.5818], ["Si", 0.6665, 0.8366, 0.5816], ["Si", 0.5031, 0.0046, 0.5839], ["Si", 0.6644, 0.3305, 0.5842], ["Si", 0.8343, 0.6654, 0.5814], ["Si", 0.8342, 0.1722, 0.5841], ["C", 0.1671, 0.6666, 0.5691], ["C", 0.3337, 0.9996, 0.5699], ["C", 0.1653, 0.168, 0.5706], ["C", 0.33, 0.499, 0.5707], ["C", 0.5003, 0.8356, 0.5697], ["C", 0.4978, 0.3316, 0.5703], ["C", 0.6651, 0.6663, 0.5696], ["C", 0.8352, 0.0028, 0.5711], ["C", 0.6676, 0.1677, 0.5694], ["C", 0.8308, 0.4984, 0.5696], ["C", 0.0009, 0.8327, 0.5699], ["C", 0.9986, 0.3332, 0.5688], ["Si", 0.1669, 0.6669, 0.5292], ["Si", 0.3336, 0.0001, 0.5298], ["Si", 0.1662, 0.167, 0.5301], ["Si", 0.3321, 0.4993, 0.5297], ["Si", 0.5, 0.8341, 0.5294], ["Si", 0.4995, 0.3325, 0.5297], ["Si", 0.6663, 0.6665, 0.5291], ["Si", 0.834, 0.0011, 0.53], ["Si", 0.6669, 0.1669, 0.5296], ["Si", 0.8326, 0.4992, 0.5293], ["Si", 0.0005, 0.8335, 0.5295], ["Si", 0.9996, 0.3328, 0.5293], ["C", 0.1667, 0.5, 0.5161], ["C", 0.3333, 0.8333, 0.5161], ["C", 0.1667, 1.0, 0.5161], ["C", 0.3333, 0.3333, 0.5161], ["C", 0.5, 0.6667, 0.5161], ["C", 0.5, 0.1667, 0.5161], ["C", 0.6667, 0.5, 0.5161], ["C", 0.8333, 0.8333, 0.5161], ["C", 0.6667, 1.0, 0.5161], ["C", 0.8333, 0.3333, 0.5161], ["C", 0.0, 0.6667, 0.5161], ["C", 0.0, 0.1667, 0.5161], ["Si", 0.1667, 0.5, 0.4758], ["Si", 0.3333, 0.8333, 0.4758], ["Si", 0.1667, 1.0, 0.4758], ["Si", 0.3333, 0.3333, 0.4758], ["Si", 0.5, 0.6667, 0.4758], ["Si", 0.5, 0.1667, 0.4758], ["Si", 0.6667, 0.5, 0.4758], ["Si", 0.8333, 0.8333, 0.4758], ["Si", 0.6667, 1.0, 0.4758], ["Si", 0.8333, 0.3333, 0.4758], ["Si", 0.0, 0.6667, 0.4758], ["Si", 0.0, 0.1667, 0.4758], ["C", 0.1667, 0.6667, 0.4624], ["C", 0.3333, 0.0, 0.4624], ["C", 0.1667, 0.1667, 0.4624], ["C", 0.3333, 0.5, 0.4624], ["C", 0.5, 0.8333, 0.4624], ["C", 0.5, 0.3333, 0.4624], ["C", 0.6667, 0.6667, 0.4624], ["C", 0.8333, 0.0, 0.4624], ["C", 0.6667, 0.1667, 0.4624], ["C", 0.8333, 0.5, 0.4624], ["C", 0.0, 0.8333, 0.4624], ["C", 0.0, 0.3333, 0.4624], ["Si", 0.1667, 0.6667, 0.4222], ["Si", 0.3333, 0.0, 0.4222], ["Si", 0.1667, 0.1667, 0.4222], ["Si", 0.3333, 0.5, 0.4222], ["Si", 0.5, 0.8333, 0.4222], ["Si", 0.5, 0.3333, 0.4222], ["Si", 0.6667, 0.6667, 0.4222], ["Si", 0.8333, 0.0, 0.4222], ["Si", 0.6667, 0.1667, 0.4222], ["Si", 0.8333, 0.5, 0.4222], ["Si", 0.0, 0.8333, 0.4222], ["Si", 0.0, 0.3333, 0.4222], ["C", 1.0, 0.5, 0.409], ["C", 0.1667, 0.8333, 0.409], ["C", 0.0, 0.0, 0.409], ["C", 0.1667, 0.3333, 0.409], ["C", 0.3333, 0.6667, 0.409], ["C", 0.3333, 0.1667, 0.409], ["C", 0.5, 0.5, 0.409], ["C", 0.6667, 0.8333, 0.409], ["C", 0.5, 1.0, 0.409], ["C", 0.6667, 0.3333, 0.409], ["C", 0.8333, 0.6667, 0.409], ["C", 0.8333, 0.1667, 0.409], ["Si", 1.0, 0.5, 0.3687], ["Si", 0.1667, 0.8333, 0.3687], ["Si", 0.0, 0.0, 0.3687], ["Si", 0.1667, 0.3333, 0.3687], ["Si", 0.3333, 0.6667, 0.3687], ["Si", 0.3333, 0.1667, 0.3687], ["Si", 0.5, 0.5, 0.3687], ["Si", 0.6667, 0.8333, 0.3687], ["Si", 0.5, 1.0, 0.3687], ["Si", 0.6667, 0.3333, 0.3687], ["Si", 0.8333, 0.6667, 0.3687], ["Si", 0.8333, 0.1667, 0.3687], ["C", 0.1667, 0.6667, 0.3553], ["C", 0.3333, 0.0, 0.3553], ["C", 0.1667, 0.1667, 0.3553], ["C", 0.3333, 0.5, 0.3553], ["C", 0.5, 0.8333, 0.3553], ["C", 0.5, 0.3333, 0.3553], ["C", 0.6667, 0.6667, 0.3553], ["C", 0.8333, 0.0, 0.3553], ["C", 0.6667, 0.1667, 0.3553], ["C", 0.8333, 0.5, 0.3553], ["C", 0.0, 0.8333, 0.3553], ["C", 0.0, 0.3333, 0.3553], ["H", 0.1667, 0.6667, 0.3325], ["H", 0.3333, 0.0, 0.3325], ["H", 0.1667, 0.1667, 0.3325], ["H", 0.3333, 0.5, 0.3325], ["H", 0.5, 0.8333, 0.3325], ["H", 0.5, 0.3333, 0.3325], ["H", 0.6667, 0.6667, 0.3325], ["H", 0.8333, 0.0, 0.3325], ["H", 0.6667, 0.1667, 0.3325], ["H", 0.8333, 0.5, 0.3325], ["H", 0.0, 0.8333, 0.3325], ["H", 0.0, 0.3333, 0.3325], ["Si", 0.0046, 0.5069, 0.9999], ["Si", 0.17, 0.8369, 0.9998], ["Si", 0.0026, 0.0039, 0.9992], ["Si", 0.1669, 0.3329, 0.9988], ["Si", 0.3327, 0.6707, 0.9986], ["Si", 0.3347, 0.1698, 0.9999], ["Si", 0.5044, 0.5055, 0.999], ["Si", 0.6666, 0.8345, 0.9998], ["Si", 0.5025, 0.005, 0.0003], ["Si", 0.6701, 0.3372, 0.0004], ["Si", 0.8332, 0.6714, 0.0015], ["Si", 0.8331, 0.17, 0.999], ["C", 0.1694, 0.6707, 0.0137], ["C", 0.3352, 0.0034, 0.0133], ["C", 0.1682, 0.169, 0.0139], ["C", 0.3347, 0.5034, 0.0115], ["C", 0.4999, 0.8357, 0.0126], ["C", 0.5024, 0.3374, 0.0126], ["C", 0.6667, 0.6697, 0.0143], ["C", 0.8339, 0.0027, 0.0124], ["C", 0.6683, 0.1702, 0.0139], ["C", 0.8359, 0.5039, 0.0137], ["C", 0.0027, 0.8369, 0.013], ["C", 0.0012, 0.3367, 0.0122], ["Si", 0.1673, 0.6672, 0.0535], ["Si", 0.3335, 0.0005, 0.0534], ["Si", 0.1668, 0.167, 0.0534], ["Si", 0.3335, 0.5007, 0.0526], ["Si", 0.4997, 0.8334, 0.0532], ["Si", 0.5003, 0.3342, 0.0532], ["Si", 0.6664, 0.6671, 0.0538], ["Si", 0.8335, 0.0006, 0.053], ["Si", 0.667, 0.1673, 0.0536], ["Si", 0.8338, 0.5005, 0.0536], ["Si", 0.0008, 0.8343, 0.0533], ["Si", 0.0002, 0.3337, 0.0529], ["C", 0.1667, 0.5, 0.0668], ["C", 0.3333, 0.8333, 0.0668], ["C", 0.1667, 1.0, 0.0668], ["C", 0.3333, 0.3333, 0.0668], ["C", 0.5, 0.6667, 0.0668], ["C", 0.5, 0.1667, 0.0668], ["C", 0.6667, 0.5, 0.0668], ["C", 0.8333, 0.8333, 0.0668], ["C", 0.6667, 1.0, 0.0668], ["C", 0.8333, 0.3333, 0.0668], ["C", 0.0, 0.6667, 0.0668], ["C", 0.0, 0.1667, 0.0668], ["Si", 0.1667, 0.5, 0.1071], ["Si", 0.3333, 0.8333, 0.1071], ["Si", 0.1667, 1.0, 0.1071], ["Si", 0.3333, 0.3333, 0.1071], ["Si", 0.5, 0.6667, 0.1071], ["Si", 0.5, 0.1667, 0.1071], ["Si", 0.6667, 0.5, 0.1071], ["Si", 0.8333, 0.8333, 0.1071], ["Si", 0.6667, 1.0, 0.1071], ["Si", 0.8333, 0.3333, 0.1071], ["Si", 0.0, 0.6667, 0.1071], ["Si", 0.0, 0.1667, 0.1071], ["C", 0.1667, 0.6667, 0.1205], ["C", 0.3333, 0.0, 0.1205], ["C", 0.1667, 0.1667, 0.1205], ["C", 0.3333, 0.5, 0.1205], ["C", 0.5, 0.8333, 0.1205], ["C", 0.5, 0.3333, 0.1205], ["C", 0.6667, 0.6667, 0.1205], ["C", 0.8333, 0.0, 0.1205], ["C", 0.6667, 0.1667, 0.1205], ["C", 0.8333, 0.5, 0.1205], ["C", 0.0, 0.8333, 0.1205], ["C", 0.0, 0.3333, 0.1205], ["Si", 0.1667, 0.6667, 0.1607], ["Si", 0.3333, 0.0, 0.1607], ["Si", 0.1667, 0.1667, 0.1607], ["Si", 0.3333, 0.5, 0.1607], ["Si", 0.5, 0.8333, 0.1607], ["Si", 0.5, 0.3333, 0.1607], ["Si", 0.6667, 0.6667, 0.1607], ["Si", 0.8333, 0.0, 0.1607], ["Si", 0.6667, 0.1667, 0.1607], ["Si", 0.8333, 0.5, 0.1607], ["Si", 0.0, 0.8333, 0.1607], ["Si", 0.0, 0.3333, 0.1607], ["C", 1.0, 0.5, 0.174], ["C", 0.1667, 0.8333, 0.174], ["C", 0.0, 0.0, 0.174], ["C", 0.1667, 0.3333, 0.174], ["C", 0.3333, 0.6667, 0.174], ["C", 0.3333, 0.1667, 0.174], ["C", 0.5, 0.5, 0.174], ["C", 0.6667, 0.8333, 0.174], ["C", 0.5, 1.0, 0.174], ["C", 0.6667, 0.3333, 0.174], ["C", 0.8333, 0.6667, 0.174], ["C", 0.8333, 0.1667, 0.174], ["Si", 1.0, 0.5, 0.2142], ["Si", 0.1667, 0.8333, 0.2142], ["Si", 0.0, 0.0, 0.2142], ["Si", 0.1667, 0.3333, 0.2142], ["Si", 0.3333, 0.6667, 0.2142], ["Si", 0.3333, 0.1667, 0.2142], ["Si", 0.5, 0.5, 0.2142], ["Si", 0.6667, 0.8333, 0.2142], ["Si", 0.5, 1.0, 0.2142], ["Si", 0.6667, 0.3333, 0.2142], ["Si", 0.8333, 0.6667, 0.2142], ["Si", 0.8333, 0.1667, 0.2142], ["C", 0.1667, 0.6667, 0.2276], ["C", 0.3333, 0.0, 0.2276], ["C", 0.1667, 0.1667, 0.2276], ["C", 0.3333, 0.5, 0.2276], ["C", 0.5, 0.8333, 0.2276], ["C", 0.5, 0.3333, 0.2276], ["C", 0.6667, 0.6667, 0.2276], ["C", 0.8333, 0.0, 0.2276], ["C", 0.6667, 0.1667, 0.2276], ["C", 0.8333, 0.5, 0.2276], ["C", 0.0, 0.8333, 0.2276], ["C", 0.0, 0.3333, 0.2276], ["H", 0.1667, 0.6667, 0.2504], ["H", 0.3333, 0.0, 0.2504], ["H", 0.1667, 0.1667, 0.2504], ["H", 0.3333, 0.5, 0.2504], ["H", 0.5, 0.8333, 0.2504], ["H", 0.5, 0.3333, 0.2504], ["H", 0.6667, 0.6667, 0.2504], ["H", 0.8333, 0.0, 0.2504], ["H", 0.6667, 0.1667, 0.2504], ["H", 0.8333, 0.5, 0.2504], ["H", 0.0, 0.8333, 0.2504], ["H", 0.0, 0.3333, 0.2504], ["Nb", 0.0803, 0.1693, 0.7018], ["O", 0.1637, 0.3165, 0.9646], ["O", 0.4846, 0.4231, 0.8683], ["O", 0.9878, 0.9584, 0.7656], ["O", 0.3054, 0.8081, 0.7796], ["O", 0.2519, 0.4863, 0.8562], ["O", 0.6746, 0.6815, 0.6738], ["O", 0.1055, 0.9994, 0.9095], ["O", 0.0135, 0.0112, 0.9649], ["O", 0.7996, 0.8535, 0.9177], ["Nb", 0.6405, 0.6786, 0.9368], ["O", 0.0113, 0.5306, 0.9651], ["Nb", 0.1344, 0.6312, 0.7874], ["O", 0.6655, 0.8246, 0.6177], ["O", 0.1632, 0.276, 0.7978], ["O", 0.8186, 0.3461, 0.918], ["O", 0.2032, 0.7678, 0.852], ["O", 0.6547, 0.8162, 0.9652], ["O", 0.7115, 0.6821, 0.7786], ["Nb", 0.0063, 0.374, 0.645], ["O", 0.6572, 0.3172, 0.6183], ["Nb", 0.6503, 0.1657, 0.6474], ["O", 0.5149, 0.0186, 0.9655], ["O", 0.1123, 0.1743, 0.8527], ["O", 0.1737, 0.828, 0.6182], ["Hf", 0.174, 0.9999, 0.6438], ["Nb", 0.0705, 0.2965, 0.831], ["O", 0.6627, 0.2125, 0.8591], ["Nb", 0.6637, 0.6661, 0.6339], ["O", 0.6863, 0.3437, 0.9653], ["Nb", 0.8251, 0.3469, 0.8778], ["O", 0.3489, 0.881, 0.9118], ["O", 0.494, 0.633, 0.9106], ["O", 0.9983, 0.4972, 0.6159], ["O", 0.1848, 0.8361, 0.9651], ["O", 0.4103, 0.7851, 0.6784], ["O", 0.1526, 0.2135, 0.7384], ["O", 0.6676, 0.9009, 0.8084], ["O", 0.0119, 0.9881, 0.6189], ["Nb", 0.9427, 0.8183, 0.9047], ["O", 0.7456, 0.5965, 0.9155], ["O", 0.1368, 0.3381, 0.6192], ["Nb", 0.8524, 0.8022, 0.694], ["O", 0.0935, 0.5014, 0.8207], ["Hf", 0.8437, 0.5202, 0.9424], ["Nb", 0.6574, 0.0432, 0.8223], ["O", 0.524, 0.5246, 0.9642], ["O", 0.9263, 0.5398, 0.8661], ["O", 0.8333, 0.3256, 0.6626], ["O", 0.3187, 0.1489, 0.6183], ["O", 0.181, 0.5954, 0.9031], ["O", 0.6549, 0.0335, 0.9096], ["O", 0.3204, 0.6806, 0.9632], ["O", 0.1269, 0.5683, 0.6631], ["Nb", 0.4791, 0.0343, 0.8846], ["O", 0.5281, 0.9448, 0.8549], ["O", 0.3143, 0.9393, 0.722], ["O", 0.1568, 0.0192, 0.8111], ["O", 0.5339, 0.1826, 0.9135], ["O", 0.8961, 0.9901, 0.7037], ["O", 0.2748, 0.9096, 0.6661], ["O", 0.9625, 0.8346, 0.8655], ["Nb", 0.2727, 0.7429, 0.6502], ["O", 0.8185, 0.6606, 0.6174], ["O", 0.5632, 0.0873, 0.794], ["O", 0.518, 0.0148, 0.6184], ["O", 0.9812, 0.3279, 0.8693], ["Nb", 0.1333, 0.5888, 0.8634], ["O", 0.8144, 0.1684, 0.9645], ["O", 0.9796, 0.6742, 0.7874], ["Nb", 0.1687, 0.1234, 0.7767], ["O", 0.0213, 0.6998, 0.9214], ["O", 0.9836, 0.8278, 0.6686], ["Hf", 0.1479, 0.0092, 0.8525], ["Nb", 0.4637, 0.9795, 0.6958], ["O", 0.1869, 0.1207, 0.6791], ["O", 0.3426, 0.0674, 0.867], ["O", 0.3386, 0.6822, 0.6176], ["Nb", 0.3701, 0.4649, 0.8859], ["O", 0.8201, 0.6669, 0.9668], ["O", 0.5139, 0.1573, 0.6749], ["O", 0.3374, 0.1303, 0.7659], ["O", 0.3316, 0.1703, 0.9653], ["Hf", 0.4249, 0.9984, 0.7601], ["Nb", 0.6578, 0.144, 0.9387], ["Nb", 0.2212, 0.7322, 0.9352], ["O", 0.8398, 0.1927, 0.619], ["Hf", 0.179, 0.1655, 0.9415], ["O", 0.8664, 0.705, 0.7257], ["Nb", 0.8833, 0.752, 0.7663], ["O", 0.0651, 0.3042, 0.6805], ["O", 0.878, 0.1871, 0.8215], ["O", 0.5035, 0.5081, 0.6181], ["O", 0.6511, 0.0253, 0.6696], ["O", 0.1057, 0.5239, 0.7585], ["O", 0.5743, 0.0287, 0.7296], ["O", 0.2572, 0.3083, 0.9089]]}, "structure_after_r2scan": {"lattice_angstrom": [[9.228, 5.328, 0.0], [-9.228, 5.328, 0.0], [0.0, 0.0, 47.012]], "sites_fractional": [["Si", 0.9981, 0.4975, 0.5817], ["Si", 0.1671, 0.8293, 0.5829], ["Si", 0.0012, 0.9977, 0.5845], ["Si", 0.1591, 0.3309, 0.5845], ["Si", 0.3329, 0.6674, 0.5825], ["Si", 0.33, 0.1627, 0.5839], ["Si", 0.4945, 0.4946, 0.5817], ["Si", 0.6658, 0.8348, 0.5815], ["Si", 0.5024, 0.0026, 0.5836], ["Si", 0.6639, 0.3286, 0.5843], ["Si", 0.8336, 0.6639, 0.5813], ["Si", 0.8337, 0.1699, 0.5841], ["C", 0.166, 0.6646, 0.5692], ["C", 0.333, 0.9982, 0.57], ["C", 0.1649, 0.1666, 0.5706], ["C", 0.3296, 0.4977, 0.5706], ["C", 0.4997, 0.8339, 0.5696], ["C", 0.4975, 0.3302, 0.5704], ["C", 0.6645, 0.6649, 0.5694], ["C", 0.8347, 0.001, 0.5711], ["C", 0.6673, 0.1662, 0.5694], ["C", 0.8304, 0.4971, 0.5697], ["C", 0.0001, 0.8313, 0.5699], ["C", 0.9979, 0.3318, 0.5689], ["Si", 0.1666, 0.6664, 0.5292], ["Si", 0.3335, 0.9998, 0.5298], ["Si", 0.1661, 0.1668, 0.5301], ["Si", 0.3319, 0.4989, 0.5297], ["Si", 0.4999, 0.8339, 0.5294], ["Si", 0.4993, 0.3321, 0.5297], ["Si", 0.6661, 0.6662, 0.529], ["Si", 0.834, 0.0009, 0.5299], ["Si", 0.667, 0.1667, 0.5296], ["Si", 0.8325, 0.4989, 0.5294], ["Si", 0.0004, 0.8332, 0.5295], ["Si", 0.9994, 0.3326, 0.5293], ["C", 0.1667, 0.5, 0.5161], ["C", 0.3333, 0.8333, 0.5161], ["C", 0.1667, 1.0, 0.5161], ["C", 0.3333, 0.3333, 0.5161], ["C", 0.5, 0.6667, 0.5161], ["C", 0.5, 0.1667, 0.5161], ["C", 0.6667, 0.5, 0.5161], ["C", 0.8333, 0.8333, 0.5161], ["C", 0.6667, 1.0, 0.5161], ["C", 0.8333, 0.3333, 0.5161], ["C", 0.0, 0.6667, 0.5161], ["C", 0.0, 0.1667, 0.5161], ["Si", 0.1667, 0.5, 0.4758], ["Si", 0.3333, 0.8333, 0.4758], ["Si", 0.1667, 1.0, 0.4758], ["Si", 0.3333, 0.3333, 0.4758], ["Si", 0.5, 0.6667, 0.4758], ["Si", 0.5, 0.1667, 0.4758], ["Si", 0.6667, 0.5, 0.4758], ["Si", 0.8333, 0.8333, 0.4758], ["Si", 0.6667, 1.0, 0.4758], ["Si", 0.8333, 0.3333, 0.4758], ["Si", 0.0, 0.6667, 0.4758], ["Si", 0.0, 0.1667, 0.4758], ["C", 0.1667, 0.6667, 0.4624], ["C", 0.3333, 0.0, 0.4624], ["C", 0.1667, 0.1667, 0.4624], ["C", 0.3333, 0.5, 0.4624], ["C", 0.5, 0.8333, 0.4624], ["C", 0.5, 0.3333, 0.4624], ["C", 0.6667, 0.6667, 0.4624], ["C", 0.8333, 0.0, 0.4624], ["C", 0.6667, 0.1667, 0.4624], ["C", 0.8333, 0.5, 0.4624], ["C", 0.0, 0.8333, 0.4624], ["C", 0.0, 0.3333, 0.4624], ["Si", 0.1667, 0.6667, 0.4222], ["Si", 0.3333, 0.0, 0.4222], ["Si", 0.1667, 0.1667, 0.4222], ["Si", 0.3333, 0.5, 0.4222], ["Si", 0.5, 0.8333, 0.4222], ["Si", 0.5, 0.3333, 0.4222], ["Si", 0.6667, 0.6667, 0.4222], ["Si", 0.8333, 0.0, 0.4222], ["Si", 0.6667, 0.1667, 0.4222], ["Si", 0.8333, 0.5, 0.4222], ["Si", 0.0, 0.8333, 0.4222], ["Si", 0.0, 0.3333, 0.4222], ["C", 1.0, 0.5, 0.409], ["C", 0.1667, 0.8333, 0.409], ["C", 0.0, 0.0, 0.409], ["C", 0.1667, 0.3333, 0.409], ["C", 0.3333, 0.6667, 0.409], ["C", 0.3333, 0.1667, 0.409], ["C", 0.5, 0.5, 0.409], ["C", 0.6667, 0.8333, 0.409], ["C", 0.5, 1.0, 0.409], ["C", 0.6667, 0.3333, 0.409], ["C", 0.8333, 0.6667, 0.409], ["C", 0.8333, 0.1667, 0.409], ["Si", 1.0, 0.5, 0.3687], ["Si", 0.1667, 0.8333, 0.3687], ["Si", 0.0, 0.0, 0.3687], ["Si", 0.1667, 0.3333, 0.3687], ["Si", 0.3333, 0.6667, 0.3687], ["Si", 0.3333, 0.1667, 0.3687], ["Si", 0.5, 0.5, 0.3687], ["Si", 0.6667, 0.8333, 0.3687], ["Si", 0.5, 1.0, 0.3687], ["Si", 0.6667, 0.3333, 0.3687], ["Si", 0.8333, 0.6667, 0.3687], ["Si", 0.8333, 0.1667, 0.3687], ["C", 0.1667, 0.6667, 0.3553], ["C", 0.3333, 0.0, 0.3553], ["C", 0.1667, 0.1667, 0.3553], ["C", 0.3333, 0.5, 0.3553], ["C", 0.5, 0.8333, 0.3553], ["C", 0.5, 0.3333, 0.3553], ["C", 0.6667, 0.6667, 0.3553], ["C", 0.8333, 0.0, 0.3553], ["C", 0.6667, 0.1667, 0.3553], ["C", 0.8333, 0.5, 0.3553], ["C", 0.0, 0.8333, 0.3553], ["C", 0.0, 0.3333, 0.3553], ["H", 0.1667, 0.6667, 0.3325], ["H", 0.3333, 0.0, 0.3325], ["H", 0.1667, 0.1667, 0.3325], ["H", 0.3333, 0.5, 0.3325], ["H", 0.5, 0.8333, 0.3325], ["H", 0.5, 0.3333, 0.3325], ["H", 0.6667, 0.6667, 0.3325], ["H", 0.8333, 0.0, 0.3325], ["H", 0.6667, 0.1667, 0.3325], ["H", 0.8333, 0.5, 0.3325], ["H", 0.0, 0.8333, 0.3325], ["H", 0.0, 0.3333, 0.3325], ["Si", 0.0044, 0.5048, 1.0], ["Si", 0.1693, 0.8345, 0.0], ["Si", 0.0016, 0.0008, 0.9991], ["Si", 0.1662, 0.33, 0.9986], ["Si", 0.3321, 0.6677, 0.9992], ["Si", 0.3337, 0.167, 1.0], ["Si", 0.5031, 0.5023, 0.9994], ["Si", 0.6657, 0.832, 1.0], ["Si", 0.5016, 0.0025, 0.0007], ["Si", 0.6687, 0.334, 0.0005], ["Si", 0.8319, 0.6687, 0.0015], ["Si", 0.8328, 0.1677, 0.9994], ["C", 0.1688, 0.6685, 0.0137], ["C", 0.3346, 0.0013, 0.0133], ["C", 0.1673, 0.1665, 0.0137], ["C", 0.3337, 0.5005, 0.0116], ["C", 0.4995, 0.8337, 0.0127], ["C", 0.5014, 0.3347, 0.0126], ["C", 0.6661, 0.6676, 0.0143], ["C", 0.8336, 0.0004, 0.0122], ["C", 0.6677, 0.168, 0.0139], ["C", 0.8352, 0.5016, 0.0134], ["C", 0.0016, 0.8342, 0.0129], ["C", 0.0011, 0.3349, 0.0121], ["Si", 0.1671, 0.6669, 0.0536], ["Si", 0.3333, 0.0001, 0.0535], ["Si", 0.1666, 0.1665, 0.0534], ["Si", 0.3333, 0.5, 0.0528], ["Si", 0.4996, 0.833, 0.0533], ["Si", 0.5001, 0.3336, 0.0532], ["Si", 0.6662, 0.6667, 0.0539], ["Si", 0.8335, 0.0001, 0.053], ["Si", 0.6669, 0.1669, 0.0537], ["Si", 0.8337, 0.5, 0.0536], ["Si", 0.0005, 0.8337, 0.0533], ["Si", 0.0002, 0.3334, 0.0529], ["C", 0.1667, 0.5, 0.0668], ["C", 0.3333, 0.8333, 0.0668], ["C", 0.1667, 1.0, 0.0668], ["C", 0.3333, 0.3333, 0.0668], ["C", 0.5, 0.6667, 0.0668], ["C", 0.5, 0.1667, 0.0668], ["C", 0.6667, 0.5, 0.0668], ["C", 0.8333, 0.8333, 0.0668], ["C", 0.6667, 1.0, 0.0668], ["C", 0.8333, 0.3333, 0.0668], ["C", 0.0, 0.6667, 0.0668], ["C", 0.0, 0.1667, 0.0668], ["Si", 0.1667, 0.5, 0.1071], ["Si", 0.3333, 0.8333, 0.1071], ["Si", 0.1667, 1.0, 0.1071], ["Si", 0.3333, 0.3333, 0.1071], ["Si", 0.5, 0.6667, 0.1071], ["Si", 0.5, 0.1667, 0.1071], ["Si", 0.6667, 0.5, 0.1071], ["Si", 0.8333, 0.8333, 0.1071], ["Si", 0.6667, 1.0, 0.1071], ["Si", 0.8333, 0.3333, 0.1071], ["Si", 0.0, 0.6667, 0.1071], ["Si", 0.0, 0.1667, 0.1071], ["C", 0.1667, 0.6667, 0.1205], ["C", 0.3333, 0.0, 0.1205], ["C", 0.1667, 0.1667, 0.1205], ["C", 0.3333, 0.5, 0.1205], ["C", 0.5, 0.8333, 0.1205], ["C", 0.5, 0.3333, 0.1205], ["C", 0.6667, 0.6667, 0.1205], ["C", 0.8333, 0.0, 0.1205], ["C", 0.6667, 0.1667, 0.1205], ["C", 0.8333, 0.5, 0.1205], ["C", 0.0, 0.8333, 0.1205], ["C", 0.0, 0.3333, 0.1205], ["Si", 0.1667, 0.6667, 0.1607], ["Si", 0.3333, 0.0, 0.1607], ["Si", 0.1667, 0.1667, 0.1607], ["Si", 0.3333, 0.5, 0.1607], ["Si", 0.5, 0.8333, 0.1607], ["Si", 0.5, 0.3333, 0.1607], ["Si", 0.6667, 0.6667, 0.1607], ["Si", 0.8333, 0.0, 0.1607], ["Si", 0.6667, 0.1667, 0.1607], ["Si", 0.8333, 0.5, 0.1607], ["Si", 0.0, 0.8333, 0.1607], ["Si", 0.0, 0.3333, 0.1607], ["C", 1.0, 0.5, 0.174], ["C", 0.1667, 0.8333, 0.174], ["C", 0.0, 0.0, 0.174], ["C", 0.1667, 0.3333, 0.174], ["C", 0.3333, 0.6667, 0.174], ["C", 0.3333, 0.1667, 0.174], ["C", 0.5, 0.5, 0.174], ["C", 0.6667, 0.8333, 0.174], ["C", 0.5, 1.0, 0.174], ["C", 0.6667, 0.3333, 0.174], ["C", 0.8333, 0.6667, 0.174], ["C", 0.8333, 0.1667, 0.174], ["Si", 1.0, 0.5, 0.2142], ["Si", 0.1667, 0.8333, 0.2142], ["Si", 0.0, 0.0, 0.2142], ["Si", 0.1667, 0.3333, 0.2142], ["Si", 0.3333, 0.6667, 0.2142], ["Si", 0.3333, 0.1667, 0.2142], ["Si", 0.5, 0.5, 0.2142], ["Si", 0.6667, 0.8333, 0.2142], ["Si", 0.5, 1.0, 0.2142], ["Si", 0.6667, 0.3333, 0.2142], ["Si", 0.8333, 0.6667, 0.2142], ["Si", 0.8333, 0.1667, 0.2142], ["C", 0.1667, 0.6667, 0.2276], ["C", 0.3333, 0.0, 0.2276], ["C", 0.1667, 0.1667, 0.2276], ["C", 0.3333, 0.5, 0.2276], ["C", 0.5, 0.8333, 0.2276], ["C", 0.5, 0.3333, 0.2276], ["C", 0.6667, 0.6667, 0.2276], ["C", 0.8333, 0.0, 0.2276], ["C", 0.6667, 0.1667, 0.2276], ["C", 0.8333, 0.5, 0.2276], ["C", 0.0, 0.8333, 0.2276], ["C", 0.0, 0.3333, 0.2276], ["H", 0.1667, 0.6667, 0.2504], ["H", 0.3333, 0.0, 0.2504], ["H", 0.1667, 0.1667, 0.2504], ["H", 0.3333, 0.5, 0.2504], ["H", 0.5, 0.8333, 0.2504], ["H", 0.5, 0.3333, 0.2504], ["H", 0.6667, 0.6667, 0.2504], ["H", 0.8333, 0.0, 0.2504], ["H", 0.6667, 0.1667, 0.2504], ["H", 0.8333, 0.5, 0.2504], ["H", 0.0, 0.8333, 0.2504], ["H", 0.0, 0.3333, 0.2504], ["Nb", 0.08, 0.1603, 0.7025], ["O", 0.1628, 0.3108, 0.9643], ["O", 0.4893, 0.4194, 0.8681], ["O", 0.988, 0.9302, 0.7676], ["O", 0.2921, 0.7745, 0.7774], ["O", 0.2486, 0.4735, 0.857], ["O", 0.6726, 0.6781, 0.6731], ["O", 0.1045, 0.9924, 0.9073], ["O", 0.012, 0.0046, 0.9646], ["O", 0.7992, 0.8466, 0.9179], ["Nb", 0.6391, 0.6714, 0.9377], ["O", 0.0123, 0.5286, 0.9649], ["Nb", 0.1241, 0.5967, 0.7861], ["O", 0.6644, 0.8219, 0.6175], ["O", 0.1587, 0.255, 0.7986], ["O", 0.8183, 0.3399, 0.9184], ["O", 0.2006, 0.7476, 0.8523], ["O", 0.6523, 0.8112, 0.9653], ["O", 0.7031, 0.658, 0.778], ["Nb", 0.006, 0.3683, 0.645], ["O", 0.6566, 0.3133, 0.6184], ["Nb", 0.6483, 0.1607, 0.6471], ["O", 0.5134, 0.0145, 0.9656], ["O", 0.1181, 0.1699, 0.8543], ["O", 0.1705, 0.8241, 0.6181], ["Hf", 0.173, 0.9958, 0.6434], ["Nb", 0.0681, 0.2815, 0.8312], ["O", 0.6602, 0.1903, 0.8587], ["Nb", 0.6614, 0.6626, 0.6334], ["O", 0.6838, 0.3373, 0.9652], ["Nb", 0.8189, 0.3266, 0.8783], ["O", 0.3479, 0.8681, 0.9131], ["O", 0.4934, 0.6243, 0.911], ["O", 0.9963, 0.4929, 0.6162], ["O", 0.1826, 0.8314, 0.9651], ["O", 0.4084, 0.7779, 0.6776], ["O", 0.1494, 0.1884, 0.7393], ["O", 0.6835, 0.8739, 0.8154], ["O", 0.012, 0.9862, 0.6189], ["Nb", 0.9379, 0.8075, 0.9046], ["O", 0.7427, 0.5885, 0.9157], ["O", 0.1365, 0.3348, 0.6191], ["Nb", 0.8511, 0.7909, 0.6936], ["O", 0.088, 0.48, 0.8209], ["Hf", 0.8413, 0.5133, 0.9426], ["Nb", 0.6579, 0.0141, 0.8244], ["O", 0.5217, 0.5177, 0.9644], ["O", 0.9189, 0.5184, 0.866], ["O", 0.8314, 0.3184, 0.6626], ["O", 0.318, 0.1463, 0.6185], ["O", 0.175, 0.5826, 0.9042], ["O", 0.6588, 0.0285, 0.9104], ["O", 0.319, 0.674, 0.9637], ["O", 0.1262, 0.5617, 0.6633], ["Nb", 0.4785, 0.0186, 0.8855], ["O", 0.5268, 0.9232, 0.8568], ["O", 0.3101, 0.9194, 0.7216], ["O", 0.1537, 0.0077, 0.8141], ["O", 0.5354, 0.1741, 0.9126], ["O", 0.8979, 0.9786, 0.7039], ["O", 0.2776, 0.9075, 0.6656], ["O", 0.9567, 0.8193, 0.8654], ["Nb", 0.2696, 0.7372, 0.6498], ["O", 0.8177, 0.6596, 0.6172], ["O", 0.5603, 0.0363, 0.7936], ["O", 0.5164, 0.011, 0.6182], ["O", 0.9759, 0.3088, 0.8703], ["Nb", 0.1278, 0.5708, 0.8647], ["O", 0.8154, 0.1656, 0.9646], ["O", 0.9646, 0.6313, 0.7839], ["Nb", 0.165, 0.0987, 0.7786], ["O", 0.0191, 0.6927, 0.9214], ["O", 0.983, 0.8176, 0.6683], ["Hf", 0.1451, 0.0009, 0.8562], ["Nb", 0.4626, 0.9716, 0.6953], ["O", 0.1849, 0.1115, 0.6795], ["O", 0.342, 0.048, 0.8671], ["O", 0.3358, 0.6785, 0.6174], ["Nb", 0.3728, 0.4573, 0.8861], ["O", 0.8165, 0.6608, 0.9666], ["O", 0.5144, 0.1527, 0.6752], ["O", 0.3316, 0.0997, 0.7679], ["O", 0.3295, 0.1649, 0.9651], ["Hf", 0.4176, 0.9693, 0.7601], ["Nb", 0.6584, 0.1388, 0.9396], ["Nb", 0.2162, 0.7214, 0.9366], ["O", 0.84, 0.1876, 0.6191], ["Hf", 0.1771, 0.1593, 0.9418], ["O", 0.8598, 0.6891, 0.7249], ["Nb", 0.8746, 0.7239, 0.7658], ["O", 0.061, 0.292, 0.6803], ["O", 0.8759, 0.1661, 0.8224], ["O", 0.501, 0.5045, 0.6178], ["O", 0.6475, 0.0177, 0.6689], ["O", 0.1013, 0.4814, 0.759], ["O", 0.5705, 0.0144, 0.7293], ["O", 0.2653, 0.2994, 0.9089]]}, "definitions": "The barrier for holes is the channel's valence edge less the insulator's, and that for electrons is the insulator's conduction edge less the channel's. By our own rule, the glass's valence edge passes over one filled level for every 20 anions, which in oxides usually puts it 0.2 to 0.7 eV under the highest, and with nitrogen can put it further. Its conduction edge passes over up to as many empty levels that are spread over fewer than ten atoms.", "run_times": ["r²SCAN and HSE06 on the channel's crystal (8 atoms): 8 s on 16 vCPUs (Intel Xeon).", "melt, quench and vibrations of the glass with PET-MAD, 6 runs (102 atoms): 2,470 to 2,648 s each on 4 vCPUs (AMD EPYC).", "r²SCAN relaxation of the glass in the DFT code, 6 runs (102 atoms): 309 to 752 s each on 16 vCPUs (AMD EPYC, Intel Xeon).", "levels of the glass in the DFT code, once with HSE06 and twice with dielectric-dependent PBE0, 6 runs (102 atoms): 361 to 757 s each on 16 vCPUs (AMD EPYC, Intel Xeon).", "melt and quench of the insulator on the channel with PET-MAD, 10 runs (265 atoms): 871 to 1,780 s each on 16 vCPUs (AMD EPYC, Intel Xeon).", "r²SCAN relaxation of the stack in the DFT code, 10 runs (361 atoms): 284 to 570 s each on 16 vCPUs (Intel Xeon)."]}